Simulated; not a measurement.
{"formula": "Sc3Pt4Al", "space_group": "P4/mmm", "property": "optical response and colour of a metal", "method": {"name": "r²SCAN", "program": "dft", "known_error": "In our tests on 21 metals, its reflectance near 633 nm missed the measured one by 4 percentage points in the median, but by 19 to 28 in copper, TiN and AuAl₂, and in an earlier test by 38 in VN."}, "notes": ["The spectrum is that of independent particles, without local fields or spin–orbit coupling. The free electrons' damping isn't calculated, but taken as 0.1 eV. The transitions between bands are smeared by 0.1 eV, and their lifetimes, which would smooth peaks and dips, are left out.", "A reflectance is a flat surface's at normal incidence, and the colour is that of its mirror reflection in daylight. They and ε are means over polarisations. The film is free-standing and has that mean ε, and the sunlight is AM1.5G. The sphere is far smaller than the wavelength, and a value for a range is a mean over photon energy. The dip is the lowest clear local minimum from 390 to 750 nm, and its place is only rough.", "The lowest plasmon is taken as the first energy at which ε₁ rises through zero with an ε₂ under 2, or under 5 if that zero is sharp. The strongest peak of energy loss can lie far higher. Over 8 eV ε₁ often grazes zero, so the plasmon can be many eV wide, and another zero could have counted. Its energy hasn't been tested against measurement."], "values": {"unscreened_plasma_energy_of_free_electrons_eV": 6.01, "least_unscreened_plasma_energy_over_polarisations_eV": 4.36, "polarisation_of_plasmon_and_onset": "across c", "lowest_plasmon_eV": 13.53, "interband_onset_eV": null, "reflectance_percent": {"450 nm": 36, "550 nm": 57, "633 nm": 59, "650 nm": 61}, "permittivity_at_633_nm": {"ε1": -6.2, "ε2": 9.0}, "dip_in_reflectance": {"wavelength_nm": 400, "reflectance_percent": 23}, "interband_ε2": {"0.5 eV": 40, "0.75 eV": 42, "1 eV": 29, "1.25 eV": 18, "1.5 eV": 14, "2 eV": 8.6, "3 eV": 4.6, "5 eV": 15}, "plasmonic_quality_−ε1/ε2_at_633_nm": 0.69, "colour_CIELAB": {"L*": 79, "a*": -4, "b*": 19, "C*": 20}, "sunlight_absorbed_by_an_opaque_piece_percent": 35, "daylight_through_a_10_nm_film_percent": 43, "width_of_hyperbolic_range_eV": 0.0, "absorption_of_a_small_sphere_in_water_um2_per_um3": {"400 to 700 nm": 31, "700 to 1350 nm": 4.8}, "mean_interband_ε2_from_800_to_2500_nm": 28}, "structure": {"cell": {"a": 3.209, "c": 13.107}, "sites": [["Sc", "1a", 0, 0, 0], ["Sc", "2g", 0, 0, 0.2602], ["Pt", "2h", 0.5, 0.5, 0.1325], ["Pt", "2h", 0.5, 0.5, 0.3904], ["Al", "1b", 0, 0, 0.5]], "relaxed_in": "r²SCAN", "starting_structure": "a calculated one from the Alexandria database"}, "ground_state": {"method": "r²SCAN", "program": "dft", "energy_above_hull_meV_per_atom": 60, "magnetic_order": "none"}, "notes_on_the_results": {"notes": ["The free electrons' plasma energy is 6.01 eV (6.7 across c and 4.4 along c). The plasmon is given for light polarised across c, where the crystal conducts best. That polarisation's ε₁ first rises through zero at 2.91 eV, but with an ε₂ of 6.0 that is too damped to count as a plasmon. The lowest zero that is sharp, or has little loss, is the plasmon at 13.53 eV.", "Up to 8 eV, the mean ε₂ of the transitions between bands has a local peak of 15 at 4.9 eV. For light polarised across c, the ε₂ of the transitions between bands is already over 1 at 0.3 eV, the lowest energy that is looked at, so no onset is given. A clear window, in which it stays under 1 just above the plasmon, is looked for only where the plasmon lies under 5 eV.", "At 633 nm, by axis, ε is −4.4 + 9.2i across c and −9.7 + 8.6i along c. Depending on the polarisation, it reflects 53% across c and 69% along c, a contrast of 16 points.", "Between 0.5 and 5 eV, a small sphere of it in water absorbs with its most prominent peak at 2.59 eV, where its cross-section for each volume is 42 μm² per μm³ and ε is −2.1 + 4.1i for the polarisation that absorbs most. The sphere's plasmon needs ε₁ near −3.5 and a small ε₂.", "From 4.91 eV to 5.23 eV, ε₁ is negative for one polarisation and positive for another, and that is the widest of several such stretches. But to count as hyperbolic it has to be larger in size than ε₂ in both, and no such range is 0.05 eV wide. Within that stretch it comes nearest at 5.12 eV, where ε is −2.2 + 13i across c and 3.1 + 18i along c."]}, "run_times": {"this_property": ["r²SCAN single point with independent-particle optics (8 atoms, 484 k-points, 242-point k-mesh for the optics, 133 bands, k·p interpolation between the k-points): 82 s on 4 vCPUs (AMD EPYC)."]}}